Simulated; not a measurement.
{"series": "Core levels of the products of the adsorption of compounds of Mo on bare Ta(110)", "what_changes": "the ligands", "about": "These values are gathered from the members' own records, and the series may have further members that aren't given here. A pair of members is compared in the methods that have both. The methods disagree on it if two put it in opposite orders, each by more than any stated margin, and it's otherwise too close to tell if one is within that margin. Signs are counted likewise. A percentage is null where the mean size is within the margin. Agreement between methods doesn't show that they're right.", "quantities": [{"quantity": "Mo 3d5/2 binding energy from the Fermi level, in eV", "methods_and_checks": ["Plane-wave PAW DFT in VASP 6.6.1, as the difference of total energies with and without a core hole, corrected on a surface for the hole's periodic images. Each functional takes the same structure, which r²SCAN+rVV10 in our DFT code relaxed, mostly from a learned potential's proposal. Each element's binding energies are tied to one measured line, so the functionals' agreement on their size shows little, and it's their changes between members that test them. The runs have a frozen core, and on our test molecules r²SCAN's 2p shifts of Al, Si, P and S were on average 6 to 7% larger than all-electron PySCF's, by up to 0.6 eV, and some metals' were off by as large a share or more. A small shift whose initial- and final-state parts nearly cancel can be off by a larger one. A member with unlike atoms of an element gives the sort that its note names. Unless the quantity names an element, that atom can be of another element from one member to the next, as the one that binds comes first. Outside metals each face has its own zero, its vacuum level, so a change of binding energy between faces includes that of their potentials, and spectra wouldn't show it as it stands. Members can differ in their site and coverage, and their own records have the known errors."], "members": [{"member": "MoCl5", "note": "3d5/2 of Mo, bonded to 4 Ta of the surface; its sort is unchecked against measurements", "r²SCAN": 226.66, "RPBE": 226.71, "PBEsol": 226.75}, {"member": "MoF6", "note": "3d5/2 of Mo in F4Mo, bonded to 4 F, and to 2 Ta of the surface; its sort is unchecked against measurements", "r²SCAN": 228.21, "RPBE": 228.2, "PBEsol": 228.23}], "agreement": {"margin": 0.1, "all methods": {"on_each_member's_sign": {"agree": 2, "disagree": 0}, "on_each_pair's_order": {"agree": 1, "disagree": 0}}, "RPBE against r²SCAN": {"on_each_member's_sign": {"agree": 2, "disagree": 0}, "on_each_pair's_order": {"agree": 1, "disagree": 0}, "mean_difference": 0.02, "mean_absolute_difference_as_percent_of_the_mean_size": 0.0, "mean_absolute_difference_in_changes_between_members_as_percent_of_their_mean_size": 3.9}, "PBEsol against r²SCAN": {"on_each_member's_sign": {"agree": 2, "disagree": 0}, "on_each_pair's_order": {"agree": 1, "disagree": 0}, "mean_difference": 0.055, "mean_absolute_difference_as_percent_of_the_mean_size": 0.0, "mean_absolute_difference_in_changes_between_members_as_percent_of_their_mean_size": 4.5}}}, {"quantity": "shift from the substrate's own line, of a surface atom that the species has changed, in eV", "methods_and_checks": ["Plane-wave PAW DFT in VASP 6.6.1, as the difference of total energies with and without a core hole, corrected on a surface for the hole's periodic images. Each functional takes the same structure, which r²SCAN+rVV10 in our DFT code relaxed, mostly from a learned potential's proposal. Each element's binding energies are tied to one measured line, so the functionals' agreement on their size shows little, and it's their changes between members that test them. The runs have a frozen core, and on our test molecules r²SCAN's 2p shifts of Al, Si, P and S were on average 6 to 7% larger than all-electron PySCF's, by up to 0.6 eV, and some metals' were off by as large a share or more. A small shift whose initial- and final-state parts nearly cancel can be off by a larger one. A member with unlike atoms of an element gives the sort that its note names. Unless the quantity names an element, that atom can be of another element from one member to the next, as the one that binds comes first. Outside metals each face has its own zero, its vacuum level, so a change of binding energy between faces includes that of their potentials, and spectra wouldn't show it as it stands. Members can differ in their site and coverage, and their own records have the known errors."], "members": [{"member": "MoCl5", "note": "4f7/2 of surface Ta bonded to 10 Ta, and to Mo and Cl of the species; its sort is unchecked against measurements", "r²SCAN": 0.35, "RPBE": 0.32, "PBEsol": 0.32}, {"member": "MoF6", "note": "4f7/2 of surface Ta bonded to 10 Ta, and to 2 F of the species; its sort is unchecked against measurements", "r²SCAN": 1.22, "RPBE": 1.15, "PBEsol": 1.15}], "agreement": {"margin": 0.1, "all methods": {"on_each_member's_sign": {"agree": 2, "disagree": 0}, "on_each_pair's_order": {"agree": 1, "disagree": 0}}, "RPBE against r²SCAN": {"on_each_member's_sign": {"agree": 2, "disagree": 0}, "on_each_pair's_order": {"agree": 1, "disagree": 0}, "mean_difference": -0.05, "mean_absolute_difference_as_percent_of_the_mean_size": 6.4, "mean_absolute_difference_in_changes_between_members_as_percent_of_their_mean_size": 4.6}, "PBEsol against r²SCAN": {"on_each_member's_sign": {"agree": 2, "disagree": 0}, "on_each_pair's_order": {"agree": 1, "disagree": 0}, "mean_difference": -0.05, "mean_absolute_difference_as_percent_of_the_mean_size": 6.4, "mean_absolute_difference_in_changes_between_members_as_percent_of_their_mean_size": 4.6}}}]}